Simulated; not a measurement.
{"formula": "C12H8MnN8", "space_group": "P2_1", "property": "band gap and magnetic moments under pressure", "method": {"name": "r²SCAN+rVV10, from cells of slightly less and more volume with the shape and atoms relaxed, at 0 K", "program": "dft", "known_error": "In our tests of r²SCAN on nine mostly stiff crystals without moments, the gap's dE/d ln V was on average 1.0 eV from the measured one and its dE/dP 7 meV per GPa, though a soft crystal's error per GPa can be many times that, and those tests say nothing of a magnet's slopes."}, "notes": ["Its molecules, chains or layers are only weakly bound to one another, so the modulus, and any slope per GPa, is rough.", "The remaining notes are on the crystal's structure and ground state.", "r²SCAN makes azides too stable beside N₂. So an azide can seem stable though the real one would release energy by giving off N₂.", "Without a U, the gap in r²SCAN+rVV10 of a compound with moments on an open d shell can be several times too narrow.", "r²SCAN+rVV10 can choose the wrong magnetic order, or give one to a crystal that really has none."], "caution": "Some of these results are doubtful; see the notes after them.", "values": {"gap_slope_with_pressure_meV_per_GPa": null, "gap_slope_with_log_volume_eV": null, "least_direct_gap_slope_with_log_volume_eV": null, "log_moment_slope_with_log_volume": 0.02, "hydrostatic_bulk_modulus_GPa": 16.2}, "structure": {"cell": {"a": 8.477, "b": 6.521, "c": 11.744, "beta": 111.3}, "sites": [["Mn", "2a", 0.2098, -0.003, 0.0222], ["C", "2a", 0.0094, 0.1341, 0.7673], ["C", "2a", 0.0959, 0.9554, 0.7445], ["C", "2a", 0.1057, 0.9123, 0.6312], ["C", "2a", 0.1282, 0.9022, 0.2449], ["C", "2a", 0.1883, 0.7352, 0.618], ["C", "2a", 0.2258, 0.0896, 0.2834], ["C", "2a", 0.2391, 0.6578, 0.827], ["C", "2a", 0.2537, 0.6035, 0.7169], ["C", "2a", 0.2775, 0.1661, 0.4021], ["C", "2a", 0.3435, 0.365, 0.2198], ["C", "2a", 0.3646, 0.3509, 0.4279], ["C", "2a", 0.3964, 0.4538, 0.335], ["N", "2a", 0.0086, 0.1679, 0.8801], ["N", "2a", 0.0751, 0.777, 0.3143], ["N", "2a", 0.0791, 0.8416, 0.1276], ["N", "2a", 0.1654, 0.8311, 0.842], ["N", "2a", 0.2614, 0.1867, 0.1943], ["N", "2a", 0.3817, 0.2097, 0.9818], ["N", "2a", 0.425, 0.7921, 0.1122], ["N", "2a", 0.4772, 0.2485, 0.9339], ["H", "2a", 0.0479, 1.0157, 0.5553], ["H", "2a", 0.1977, 0.7025, 0.5301], ["H", "2a", 0.2479, 0.0812, 0.471], ["H", "2a", 0.2865, 0.5587, 0.9063], ["H", "2a", 0.317, 0.4618, 0.7111], ["H", "2a", 0.3675, 0.4388, 0.1451], ["H", "2a", 0.4065, 0.4152, 0.5194], ["H", "2a", 0.46, 0.6008, 0.3494]], "relaxed_in": "r²SCAN+rVV10", "starting_structure": "a measured one from the Crystallography Open Database"}, "ground_state": {"method": "r²SCAN+rVV10", "program": "dft", "energy_above_hull_meV_per_atom": 234, "band_gap_eV": 1.84, "magnetic_order": "antiferromagnetic"}, "notes_on_the_results": {"notes": ["With 2% less and more volume (steps of 0.02 in ln V), and the shape and atoms relaxed, in the same magnetic order, the pressure changes by +0.35 and −0.30 GPa, which is a bulk modulus of 16.2 GPa. Each 1% of volume changes a by 0.32%, b by 0.20% and c by 0.18%, and the angles too.", "The r²SCAN+rVV10 gap changes by −44 meV when squeezed and by +26 meV when stretched. Those make no single slope. The squeezed side alone gives a dE/d ln V of 2.22 eV and the stretched side 1.28, and neither counts as a result.", "The least direct gap changes by −30 meV when squeezed and by +20 meV when stretched. Those make no single slope. The squeezed side alone gives a dE/d ln V of 1.52 eV and the stretched side 1.00, and neither counts as a result.", "The integral of the spin density's size, which is 0.17 μB per atom, changes by −0.03% when squeezed and by +0.03% when stretched, so d ln m/d ln V is 0.02.", "The remaining notes are on the crystal's structure and ground state.", "Its volume ends 5% smaller than in the measured structure from which it began. The calculation leaves out thermal and zero-point expansion."]}, "run_times": {"this_property": ["r²SCAN+rVV10 relaxation in a fixed cell, 9 runs (58 atoms, 72 k-points, spin-polarised): from 2.3 min (5 steps) to 18 min (7 steps) on 16 vCPUs, summing to 60 min.", "r²SCAN+rVV10 single point with band energies, 3 runs (58 atoms, 72 k-points, spin-polarised): from 2.8 min (bands at 57 k-points) to 3.6 min (bands at 45 k-points) on 16 vCPUs (Intel Xeon), summing to 9.8 min.", "Together these used 19 vCPU-hours."]}}